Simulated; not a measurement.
{"formula": "SrCa2Pd7B2", "space_group": "R-3m", "property": "plasma frequency and Fermi velocity", "method": {"name": "r²SCAN", "program": "The DFT code and BoltzTraP2 26.3.1", "known_error": "In our tests on 28 metals, its plasma frequencies missed the measured ones by 13% in the median and were mostly too high, most of all in the magnets Fe and FeSn, at 1.7 and 2.6 times the measured."}, "notes": ["BoltzTraP2 interpolated the bands from 6944 irreducible k-points. The sums over the Fermi surface are at 300 K, without spin–orbit coupling. The plasma frequency is Drude's, unscreened. All electrons are taken to have one mean free path λ, which isn't calculated. Correlations that make electrons heavier are left out."], "values": {"plasma_frequency_eV": 2.92, "rms_fermi_velocity_1e5_m_per_s": 4.97, "resistivity_times_mean_free_path_1e-16_ohm_m2": 30.8, "lowest_plasma_frequency_eV": 2.45, "highest_plasma_frequency_eV": 3.69, "resistivity_times_mean_free_path_along_best_axis_1e-16_ohm_m2": 20.8, "resistivity_times_mean_free_path_along_worst_axis_1e-16_ohm_m2": 40.6}, "structure": {"cell": {"a": 5.553, "c": 22.786}, "sites": [["Sr", "3a", 0, 0, 0], ["Ca", "6c", 0, 0, 0.1466], ["Pd", "3b", 0, 0, 0.5], ["Pd", "18h", 0.1659, 0.8341, 0.3981], ["B", "6c", 0, 0, 0.3318]], "relaxed_in": "r²SCAN", "starting_structure": "a calculated one from the Open Quantum Materials Database"}, "ground_state": {"method": "r²SCAN", "program": "dft", "energy_above_hull_meV_per_atom": 47, "magnetic_order": "none"}, "notes_on_the_results": {"notes": ["The plasma frequency is 2.45 eV in the ab plane and 3.69 along c, with a root mean square of 2.92. On their own k-mesh, these sums have 0.22 states per eV and atom at the Fermi level.", "The resistivity times λ is 40.6 × 10⁻¹⁶ Ω m² in the ab plane and 20.8 along c, with a harmonic mean of 30.8."]}, "run_times": {"this_property": ["r²SCAN single point with band energies (12 atoms, 245 k-points, bands at 48 k-points): 17 s on 4 vCPUs (AMD EPYC).", "r²SCAN single point with band energies, 18 runs (12 atoms, 245 k-points): from 13 s (bands at 132 k-points) to 32 s (bands at 992 k-points) on 16 vCPUs, summing to 7.6 min.", "BoltzTraP2, band interpolation and Boltzmann transport, 5 runs (12 atoms, 4 bands): from 4 s (48 irreducible k-points) to 32 s (2,238 irreducible k-points) on 4 vCPUs (AMD EPYC), summing to 49 s.", "BoltzTraP2, band interpolation and Boltzmann transport (12 atoms, 4 bands, 6,944 irreducible k-points): 3.2 min on 32 vCPUs (AMD EPYC).", "Together these used 3.8 vCPU-hours."]}}